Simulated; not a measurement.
{"formula": "CaTi4Ir5", "space_group": "P4/mmm", "property": "optical response and colour of a metal", "method": {"name": "r²SCAN", "program": "dft", "known_error": "In our tests on 21 metals, its reflectance near 633 nm missed the measured one by 4 percentage points in the median, but by 19 to 28 in copper, TiN and AuAl₂, and in an earlier test by 38 in VN."}, "notes": ["The spectrum is that of independent particles, without local fields or spin–orbit coupling. The free electrons' damping isn't calculated, but taken as 0.1 eV. The transitions between bands are smeared by 0.1 eV, and their lifetimes, which would smooth peaks and dips, are left out.", "A reflectance is a flat surface's at normal incidence, and the colour is that of its mirror reflection in daylight. They and ε are means over polarisations. The film is free-standing and has that mean ε, and the sunlight is AM1.5G. The sphere is far smaller than the wavelength, and a value for a range is a mean over photon energy. The dip is the lowest clear local minimum from 390 to 750 nm, and its place is only rough.", "The lowest plasmon is taken as the first energy at which ε₁ rises through zero with an ε₂ under 2, or under 5 if that zero is sharp. The strongest peak of energy loss can lie far higher. Over 8 eV ε₁ often grazes zero, so the plasmon can be many eV wide, and another zero could have counted. Its energy hasn't been tested against measurement."], "values": {"unscreened_plasma_energy_of_free_electrons_eV": 3.76, "least_unscreened_plasma_energy_over_polarisations_eV": 3.48, "polarisation_of_plasmon_and_onset": "across c", "lowest_plasmon_eV": 12.18, "interband_onset_eV": null, "reflectance_percent": {"450 nm": 52, "550 nm": 51, "633 nm": 52, "650 nm": 51}, "permittivity_at_633_nm": {"ε1": 13, "ε2": 27}, "dip_in_reflectance": {"wavelength_nm": 540, "reflectance_percent": 51}, "interband_ε2": {"0.5 eV": 83, "0.75 eV": 36, "1 eV": 26, "1.25 eV": 21, "1.5 eV": 20, "2 eV": 28, "3 eV": 24, "5 eV": 12}, "colour_CIELAB": {"L*": 77, "a*": 2, "b*": 0, "C*": 2}, "sunlight_absorbed_by_an_opaque_piece_percent": 44, "daylight_through_a_10_nm_film_percent": 17, "width_of_hyperbolic_range_eV": 0.0, "absorption_of_a_small_sphere_in_water_um2_per_um3": {"400 to 700 nm": 9.2, "700 to 1350 nm": 5.2}, "mean_interband_ε2_from_800_to_2500_nm": 32}, "structure": {"cell": {"a": 3.005, "c": 17.485}, "sites": [["Ca", "1a", 0, 0, 0], ["Ti", "2g", 0, 0, 0.21], ["Ti", "2g", 0, 0, 0.4037], ["Ir", "1d", 0.5, 0.5, 0.5], ["Ir", "2h", 0.5, 0.5, 0.1283], ["Ir", "2h", 0.5, 0.5, 0.3106]], "relaxed_in": "r²SCAN", "starting_structure": "a calculated one from the Alexandria database"}, "ground_state": {"method": "r²SCAN", "program": "dft", "energy_above_hull_meV_per_atom": 22, "magnetic_order": "none"}, "notes_on_the_results": {"notes": ["The free electrons' plasma energy is 3.76 eV (3.9 across c and 3.5 along c). The plasmon is given for light polarised across c, where the crystal conducts best. That polarisation's ε₁ first rises through zero at 0.85 eV, but with an ε₂ of 31 that is too damped to count as a plasmon. The lowest zero that is sharp, or has little loss, is the plasmon at 12.18 eV.", "Up to 8 eV, the mean ε₂ of the transitions between bands has a local peak of 28 at 2.1 eV. For light polarised across c, the ε₂ of the transitions between bands is already over 1 at 0.3 eV, the lowest energy that is looked at, so no onset is given. A clear window, in which it stays under 1 just above the plasmon, is looked for only where the plasmon lies under 5 eV.", "At 633 nm, by axis, ε is 18 + 34i across c and 3.6 + 12i along c. Depending on the polarisation, it reflects 58% across c and 41% along c, a contrast of 17 points.", "The absorption of a small sphere of it in water has no strong, clear peak between 0.5 and 5 eV, but rises to 43 μm² per μm³ by 5 eV. The sphere's plasmon needs ε₁ near −3.5 and a small ε₂.", "From 3.01 eV to 4.14 eV, ε₁ is negative for one polarisation and positive for another, and that is the widest of several such stretches. But to count as hyperbolic it has to be larger in size than ε₂ in both, and no such range is 0.05 eV wide. Within that stretch it comes nearest at 3.56 eV, where ε is −3.6 + 19i across c and 4.6 + 22i along c."]}, "run_times": {"this_property": ["r²SCAN single point with independent-particle optics (10 atoms, 392 k-points, 172 bands, k·p interpolation between the k-points): 3.0 min on 4 vCPUs (AMD EPYC)."]}}